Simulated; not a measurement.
{"material": "amorphous La₀.₉Hf₀.₁O₀.₉₄N₀.₄ on Ge", "family": "amorphous insulators on silicon, germanium and other cubic channels", "design": {"channel": "Ge", "host": "La", "guest": "Hf", "share": 0.1, "nitrogen": 0.3}, "what": "one cell of amorphous La₀.₉Hf₀.₁O₀.₉₄N₀.₄", "formula": "Hf4La36N16O38", "method": "Quenched from the melt with the learned potential PET-MAD, which also gave the vibrations, and relaxed with its cell in r²SCAN (our DFT code). The gap with vibrations is from one snapshot, so its difference from the gap at rest is noisy. A gap is at Γ. It passes over one filled level for every 20 anions, and up to as many empty ones that are spread over fewer than ten atoms. The optical permittivity is from r²SCAN in VASP.", "check_against_measurements": {"summary": "This method failed its check, against internal photoemission from one group on 12 channels and photoemission from seven groups on silicon. Between channels, a change in the insulator's conduction edge over the channel's valence edge was 0.68 eV off (root mean square), where 0.5 was allowed and predicting no change gives 0.70. A change of insulator was 0.69 eV off for electrons, against 0.64, and 0.87 for holes, against 0.92. Without silica, both were about twice as far off as predicting no change. Against internal photoemission, the conduction edges of insulators other than silica lay 0.5 eV too low on silicon, on average, and 0.5 eV too high on germanium. Barriers for holes were 0.7 eV too high on average, and Al₂O₃'s and HfO₂'s on silicon 0.9 to 2.3 eV too high. Nine of the alloy channels weren't compared, SiGe among them. The channel's gap, which the barrier for electrons subtracts, is unchecked, as are the density, the permittivity and the bonds.", "properties": {}}, "caveats": ["By our own rule, a cell is partly crystallised if its cations' strongest Bragg peak is over half a perfect crystal's. Glassy ones have 0.15 to 0.4 of it, and some lie between.", "The hybrid's gaps of these glasses can miss those of real films by about 2 eV either way. Silica's is 9.9 eV against a measured 8.9 (Afanas'ev and Stesmans, 2000)."], "quench_ps": 13.8, "partly_crystallised": false, "density_g_cm3": 6.191, "optical_permittivity_zz": 4.898, "gap_ev": {"r2scan": 2.047, "hse06": 2.756, "dielectric_dependent_pbe0": 3.162, "dielectric_dependent_pbe0_with_vibrations": 2.991}, "cations": {"Hf": {"anions_around": 4.75, "median_bond_angstrom": 2.051}, "La": {"anions_around": 5.722, "median_bond_angstrom": 2.47}}, "largest_force_left_ev_angstrom": 0.025, "structure_from_learned_potential": {"lattice_angstrom": [[12.031, 0.0, 0.0], [0.0, 12.031, 0.0], [0.0, 0.0, 12.031]], "sites_fractional": [["N", 0.1408, 0.388, 0.1637], ["La", 0.1517, 0.9582, 0.7986], ["La", 0.4646, 0.8383, 0.4841], ["O", 0.084, 0.9066, 0.1459], ["La", 0.8032, 0.9804, 0.7841], ["La", 0.3143, 0.6425, 0.782], ["N", 0.8136, 0.5374, 0.2342], ["N", 0.2812, 0.6284, 0.1243], ["O", 0.6142, 0.868, 0.3522], ["O", 0.4446, 0.8106, 0.6749], ["La", 0.684, 0.6487, 0.3928], ["O", 0.9774, 0.1857, 0.1649], ["La", 0.7172, 0.6136, 0.0932], ["O", 0.3584, 0.3199, 0.4003], ["La", 0.196, 0.7881, 0.033], ["La", 0.4876, 0.8578, 0.0022], ["La", 0.1516, 0.3399, 0.9531], ["N", 0.1734, 0.4962, 0.8286], ["La", 0.6741, 0.3775, 0.2948], ["N", 0.9581, 0.41, 0.9336], ["La", 0.0821, 0.2521, 0.3212], ["Hf", 0.6269, 0.1714, 0.5796], ["O", 0.4667, 0.6941, 0.8949], ["O", 0.3308, 0.9475, 0.8853], ["O", 0.8741, 0.3168, 0.3242], ["La", 0.0082, 0.5911, 0.875], ["O", 0.8044, 0.7751, 0.1332], ["O", 0.4863, 0.6426, 0.426], ["La", 0.7954, 0.3159, 0.8701], ["N", 0.6647, 0.0206, 0.6368], ["La", 0.2372, 0.959, 0.2859], ["N", 0.9209, 0.0981, 0.4496], ["N", 0.7297, 0.3271, 0.0676], ["O", 0.3072, 0.1445, 0.2089], ["N", 0.0841, 0.6232, 0.3165], ["O", 0.3163, 0.3429, 0.6422], ["O", 0.1582, 0.0962, 0.4072], ["O", 0.8084, 0.6191, 0.7664], ["La", 0.8276, 0.122, 0.2764], ["La", 0.8698, 0.2699, 0.521], ["La", 0.9566, 0.7823, 0.2516], ["Hf", 0.138, 0.5604, 0.1702], ["N", 0.7333, 0.4793, 0.476], ["O", 0.0442, 0.6482, 0.0613], ["O", 0.6114, 0.4032, 0.8566], ["La", 0.1707, 0.7047, 0.4642], ["O", 0.3161, 0.7949, 0.3683], ["La", 0.4306, 0.6773, 0.2323], ["La", 0.1438, 0.4405, 0.6372], ["O", 0.4691, 0.1698, 0.64], ["O", 0.3904, 0.019, 0.4352], ["O", 0.8195, 0.1275, 0.8982], ["O", 0.9759, 0.9362, 0.869], ["O", 0.0312, 0.6014, 0.5805], ["O", 0.0831, 0.8747, 0.4101], ["La", 0.9102, 0.3842, 0.1285], ["La", 0.4196, 0.482, 0.5184], ["O", 0.1574, 0.0469, 0.6294], ["N", 0.4953, 0.141, 0.8931], ["O", 0.7952, 0.0152, 0.1075], ["Hf", 0.0453, 0.0045, 0.5079], ["O", 0.1655, 0.7527, 0.836], ["O", 0.631, 0.8911, 0.8515], ["O", 0.2751, 0.5845, 0.5861], ["La", 0.8897, 0.72, 0.618], ["La", 0.9367, 0.5138, 0.4021], ["La", 0.5062, 0.0995, 0.2969], ["N", 0.7246, 0.2809, 0.6658], ["La", 0.9781, 0.0446, 0.0308], ["O", 0.5087, 0.5344, 0.679], ["N", 0.5687, 0.9986, 0.1381], ["O", 0.1537, 0.1236, 0.9347], ["La", 0.3398, 0.3365, 0.2115], ["N", 0.5591, 0.5155, 0.1966], ["La", 0.6536, 0.1317, 0.0261], ["N", 0.045, 0.3502, 0.4909], ["La", 0.5987, 0.7194, 0.7523], ["O", 0.5871, 0.7582, 0.1384], ["O", 0.6911, 0.7549, 0.5758], ["O", 0.3352, 0.888, 0.1239], ["O", 0.8678, 0.7146, 0.4264], ["La", 0.3361, 0.1041, 0.0126], ["La", 0.487, 0.0014, 0.7534], ["La", 0.6941, 0.4756, 0.6684], ["La", 0.7601, 0.9335, 0.4844], ["N", 0.664, 0.1735, 0.4108], ["Hf", 0.6925, 0.8904, 0.1931], ["O", 0.5264, 0.2592, 0.1832], ["O", 0.3493, 0.3162, 0.9924], ["O", 0.9295, 0.9155, 0.6133], ["La", 0.5407, 0.3991, 0.0389], ["La", 0.2989, 0.1755, 0.5279], ["O", 0.8226, 0.9258, 0.3034], ["La", 0.4508, 0.3055, 0.7913]]}, "structure_after_r2scan": {"lattice_angstrom": [[12.052, -0.281, -0.244], [-0.281, 11.945, -0.082], [-0.244, -0.082, 12.211]], "sites_fractional": [["N", 0.1562, 0.3979, 0.1593], ["La", 0.13, 0.9637, 0.792], ["La", 0.4712, 0.8489, 0.4804], ["O", 0.0738, 0.9071, 0.1495], ["La", 0.7909, 0.9794, 0.7824], ["La", 0.2921, 0.6642, 0.7832], ["N", 0.8121, 0.5475, 0.2404], ["N", 0.2787, 0.66, 0.1221], ["O", 0.6145, 0.8611, 0.347], ["O", 0.44, 0.8081, 0.6666], ["La", 0.6876, 0.6446, 0.4032], ["O", 0.9813, 0.1897, 0.1742], ["La", 0.7097, 0.6019, 0.0986], ["O", 0.322, 0.3324, 0.3986], ["La", 0.1797, 0.8031, 0.0315], ["La", 0.4738, 0.8507, 0.0042], ["La", 0.1541, 0.3448, 0.9563], ["N", 0.1694, 0.5015, 0.8322], ["La", 0.676, 0.3695, 0.2982], ["N", 0.959, 0.4014, 0.9446], ["La", 0.0963, 0.2721, 0.329], ["Hf", 0.6261, 0.1616, 0.5735], ["O", 0.4577, 0.6937, 0.883], ["O", 0.3216, 0.9417, 0.873], ["O", 0.8763, 0.3198, 0.3259], ["La", 0.0031, 0.5848, 0.8822], ["O", 0.7992, 0.7718, 0.1258], ["O", 0.4872, 0.6462, 0.4307], ["La", 0.7914, 0.3154, 0.8744], ["N", 0.6574, 0.0068, 0.6221], ["La", 0.2334, 0.9649, 0.2831], ["N", 0.9165, 0.0881, 0.459], ["N", 0.734, 0.3258, 0.0699], ["O", 0.3117, 0.1447, 0.2087], ["N", 0.0909, 0.6181, 0.3179], ["O", 0.3193, 0.345, 0.6442], ["O", 0.1556, 0.1043, 0.4032], ["O", 0.842, 0.5927, 0.7596], ["La", 0.8356, 0.1192, 0.2788], ["La", 0.8714, 0.2645, 0.522], ["La", 0.9512, 0.772, 0.2501], ["Hf", 0.1464, 0.5697, 0.1706], ["N", 0.7377, 0.477, 0.477], ["O", 0.0374, 0.6464, 0.0728], ["O", 0.619, 0.4107, 0.8629], ["La", 0.1786, 0.7106, 0.462], ["O", 0.3216, 0.8027, 0.3622], ["La", 0.4377, 0.6722, 0.2366], ["La", 0.1469, 0.4437, 0.6393], ["O", 0.4743, 0.1721, 0.6392], ["O", 0.3952, 0.0273, 0.4325], ["O", 0.8151, 0.1229, 0.9015], ["O", 0.9601, 0.9358, 0.8723], ["O", 0.0409, 0.6043, 0.5731], ["O", 0.0873, 0.8768, 0.4103], ["La", 0.9137, 0.3873, 0.1349], ["La", 0.4126, 0.4874, 0.5192], ["O", 0.1701, 0.0545, 0.6265], ["N", 0.4957, 0.1473, 0.8921], ["O", 0.7959, 0.0127, 0.1122], ["Hf", 0.0533, 0.0074, 0.5059], ["O", 0.1382, 0.7597, 0.8316], ["O", 0.6182, 0.8985, 0.8517], ["O", 0.278, 0.5908, 0.5907], ["La", 0.9082, 0.7203, 0.6268], ["La", 0.9384, 0.5159, 0.4077], ["La", 0.5074, 0.0877, 0.2861], ["N", 0.7281, 0.2708, 0.6652], ["La", 0.972, 0.0475, 0.0321], ["O", 0.5245, 0.5209, 0.6712], ["N", 0.5707, 0.987, 0.1318], ["O", 0.1464, 0.1153, 0.934], ["La", 0.3472, 0.3366, 0.2111], ["N", 0.5473, 0.5027, 0.201], ["La", 0.6546, 0.1224, 0.0236], ["N", 0.0454, 0.3519, 0.4958], ["La", 0.5829, 0.7173, 0.7442], ["O", 0.5816, 0.7493, 0.1326], ["O", 0.7079, 0.7464, 0.5924], ["O", 0.3217, 0.9196, 0.1103], ["O", 0.8727, 0.7193, 0.4352], ["La", 0.3327, 0.1033, 0.0091], ["La", 0.4765, 0.0014, 0.7562], ["La", 0.7069, 0.4713, 0.6643], ["La", 0.7739, 0.9249, 0.4841], ["N", 0.6631, 0.1748, 0.4071], ["Hf", 0.6935, 0.8829, 0.1895], ["O", 0.5321, 0.2466, 0.1803], ["O", 0.3482, 0.3136, 0.0002], ["O", 0.9566, 0.9171, 0.6214], ["La", 0.5414, 0.3843, 0.0369], ["La", 0.3032, 0.1773, 0.526], ["O", 0.8237, 0.9177, 0.3028], ["La", 0.4602, 0.3119, 0.781]]}, "run_times": ["r²SCAN and HSE06 on the channel's crystal in our DFT code (8 atoms): 44 s on 16 vCPUs (Intel Xeon).", "melt, quench and vibrations of the glass with PET-MAD, 6 runs (94 atoms): 1,644 to 1,760 s each on 4 vCPUs (AMD EPYC).", "r²SCAN relaxation of the glass in our DFT code, 6 runs (94 atoms): 402 to 1,306 s each on 16 vCPUs (AMD EPYC, Intel Xeon).", "levels of the glass in our DFT code, once with HSE06 and twice with dielectric-dependent PBE0, 6 runs (94 atoms): 404 to 981 s each on 16 vCPUs (AMD EPYC, Intel Xeon).", "melt and quench of the insulator on the channel with PET-MAD, 10 runs (217 atoms): 721 to 1,176 s each on 16 vCPUs (AMD EPYC, Intel Xeon).", "r²SCAN relaxation of the stack in our DFT code, 10 runs (217 atoms): 550 to 1,629 s each on 16 vCPUs (AMD EPYC, Intel Xeon)."]}